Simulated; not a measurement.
{"formula": "LuGaO3", "space_group": "P6_3/mmc", "property": "electronic permittivity and Born charges", "method": {"name": "HSE06 perturbation theory, with the ions held, on the structure from r²SCAN", "program": "dft", "known_error": "In our tests of HSE06 on 19 crystals without moments, the electronic permittivity was typically 2% from the measured one, and at worst 35% too low."}, "notes": ["The indices and the reflectance, at normal incidence, hold well below the gap and above the vibrations, and the polarisability is by Clausius and Mossotti's relation. A single permittivity is a mean over directions, and the single index and the reflectance follow from the mean electronic permittivity. The principal indices are listed lowest first, and the birefringence is their spread.", "Tensors have x along a and y in the plane of a and b, and a Born tensor is that of the atom at its site's listed position, with a row for each direction of the field. An element's sites are numbered in the structure's order.", "The structure's stability wasn't tested in HSE06.", "The remaining notes are on the crystal's structure and ground state.", "Another structure of this formula, one from the Materials Project in space group P6_3cm, lies 23 meV per atom below the crystal.", "The gap in r²SCAN is typically 20 to 30% too narrow, by our tests."], "values": {"electronic_permittivity": 3.72, "refractive_index": 1.93, "principal_refractive_indices": [1.916, 1.934, 1.934], "birefringence": 0.018, "reflectance_below_the_gap": 0.1, "electronic_polarisability_Å3_per_formula_unit": 6.76, "electronic_permittivity_tensor": [[3.74, 0, 0], [0, 3.74, 0], [0, 0, 3.67]], "born_charges_e": [{"site": "Lu", "mean": 3.67, "tensor": [[3.91, 0, 0], [0, 3.91, 0], [0, 0, 3.2]]}, {"site": "Ga", "mean": 3.13, "tensor": [[2.94, 0, 0], [0, 2.94, 0], [0, 0, 3.52]]}, {"site": "O1", "mean": -2.15, "tensor": [[-2.31, 0, 0], [0, -2.31, 0], [0, 0, -1.85]]}, {"site": "O2", "mean": -2.32, "tensor": [[-2.27, 0, 0], [0, -2.27, 0], [0, 0, -2.43]]}]}, "structure": {"cell": {"a": 3.432, "c": 11.675}, "sites": [["Lu", "2a", 0, 0, 0], ["Ga", "2c", "1/3", "2/3", 0.25], ["O", "2b", 0, 0, 0.25], ["O", "4f", "1/3", "2/3", 0.087]], "relaxed_in": "r²SCAN", "starting_structure": "a calculated one from the Alexandria database"}, "ground_state": {"method": "r²SCAN", "program": "dft", "energy_above_hull_meV_per_atom": 36, "magnetic_order": "none"}, "run_times": {"this_property": ["HSE06 single point (10 atoms, 50 k-points): 11 s on 16 vCPUs (AMD EPYC).", "HSE06 DFPT permittivity and Born charges with their ground state (10 atoms, 50 k-points, 72-point k-mesh for the field's response in a reduced basis, 200-point k-mesh for the sum of the electric susceptibility, 16-point k-mesh for the exact exchange in that response): 13 min on 16 vCPUs (AMD EPYC).", "Together these used 3.6 vCPU-hours."]}}